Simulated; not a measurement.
{"formula": "TaNb6Mo3", "space_group": "P2_1/m", "property": "plasma frequency and Fermi velocity", "method": {"name": "r²SCAN", "program": "The DFT code and BoltzTraP2 26.3.1", "known_error": "In our tests on 28 metals, its plasma frequencies missed the measured ones by 13% in the median and were mostly too high, most of all in the magnets Fe and FeSn, at 1.7 and 2.6 times the measured."}, "notes": ["BoltzTraP2 interpolated the bands from 9389 irreducible k-points. The sums over the Fermi surface are at 300 K, without spin–orbit coupling. The plasma frequency is Drude's, unscreened. All electrons are taken to have one mean free path λ, which isn't calculated. Correlations that make electrons heavier are left out."], "caution": "Some of these results are doubtful; see the notes after them.", "structure": {"cell": {"a": 7.962, "b": 4.571, "c": 9.79, "beta": 105.21}, "sites": [["Ta", "2e", 0.0486, 0.25, 0.4031], ["Nb", "2e", 0.1614, 0.25, 0.7059], ["Nb", "2e", 0.3552, 0.25, 0.2985], ["Nb", "2e", 0.5488, 0.25, 0.9022], ["Nb", "2e", 0.7398, 0.25, 0.4959], ["Nb", "2e", 0.8526, 0.25, 0.7959], ["Nb", "2e", 0.9445, 0.25, 0.0972], ["Mo", "2e", 0.2499, 0.25, 0.0012], ["Mo", "2e", 0.4501, 0.25, 0.6004], ["Mo", "2e", 0.6496, 0.25, 0.199]], "relaxed_in": "r²SCAN", "starting_structure": "a calculated one from the Alexandria database"}, "values": {"plasma_frequency_eV": 5.49, "rms_fermi_velocity_1e5_m_per_s": 4.59, "resistivity_times_mean_free_path_1e-16_ohm_m2": 8.33, "lowest_plasma_frequency_eV": 5.45, "highest_plasma_frequency_eV": 5.56, "resistivity_times_mean_free_path_along_best_axis_1e-16_ohm_m2": 8.05, "resistivity_times_mean_free_path_along_worst_axis_1e-16_ohm_m2": 8.73}, "ground_state": {"method": "r²SCAN", "program": "dft", "energy_above_hull_meV_per_atom": 21, "magnetic_order": "none"}, "notes_on_the_results": {"notes": ["The plasma frequency is 5.56 eV at 17° from [10−1], 5.47 along b and 5.45 at 5° from [101], with a root mean square of 5.49. On their own k-mesh, these sums have 0.94 states per eV and atom at the Fermi level.", "The resistivity times λ is 8.05 × 10⁻¹⁶ Ω m² at 9° from a, 8.24 along b and 8.73 at 9° from the normal to the ab plane, with a harmonic mean of 8.33.", "These figures aren't quite converged: between the two densest k-meshes that were used, the lowest, the middle and the highest plasma frequency differ by 0.28, 0.36 and 0.23 eV, and their root mean square by 5%."]}, "run_times": {"this_property": ["r²SCAN single point with band energies, 29 runs (20 atoms, 140 k-points): from 20 s (bands at 63 k-points) to 2.3 min (bands at 671 k-points) on 16 vCPUs, summing to 35 min.", "BoltzTraP2, band interpolation and Boltzmann transport, 4 runs (20 atoms, 18 bands): from 5 s (63 irreducible k-points) to 13 s (1,260 irreducible k-points) on 4 vCPUs (AMD EPYC), summing to 34 s.", "BoltzTraP2, band interpolation and Boltzmann transport, 2 runs (20 atoms, 18 bands): 79 s (3,321 irreducible k-points) and 5.2 min (9,389 irreducible k-points) on 32 vCPUs (AMD EPYC).", "Together these used 13 vCPU-hours."]}}